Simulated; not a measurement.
{"property": "core-level binding energies and their shifts (XPS)", "surface": "amorphous SiO₂ with 4.1 Si–CH₃ per nm²", "species": "C2H4 (ethylene), after a reaction on the surface. It has become C3H7 (with CH3 from the slab, bonded to the surface's Si). Within the slab 1 Si–C bond opened.", "structure_from": "r²SCAN+rVV10 in our DFT code relaxed it, after a search with a learned potential. That search was for the whole adsorbate and met this product on the way, so other products may lie lower, and the barrier to it wasn't calculated. In that functional it lies at -1.22 eV from the clean slab and the free adsorbate.", "series": ["Core levels of the products of the adsorption of C2H4 on the metals, nitrides and oxides that meet in selective deposition, changing the surface", "Core levels of the products of the adsorption of C2H4 on amorphous SiO₂, changing how the surface is ended"], "slab": "The slab was cut from a glass that the learned potential PET-MAD-S 1.6 quenched from the melt, and that r²SCAN+rVV10 relaxed to zero stress. Its lower part is held, and the cut bonds there are capped with H or OH. That potential chose which silanols to condense, and annealed the top, and r²SCAN+rVV10 then chose among several forms. CH₃ took the place of every silanol's OH, and one Si bears two. Here its cell has 54 O, 29 Si, 28 H and 8 C in all, on 1.45 nm², which makes 0.69 of the added species per nm². This is one patch of 1.5 nm² of one glass, whose sites differ from each other and from other patches'. It has strained small rings, and hollows about 5 Å deep. Its CH₃ are crowded, so taking one off can also release strain.", "definition": "A binding energy is the energy that takes one electron out of that atom's core shell, with the other electrons relaxed and the nuclei held, as in the main line of an X-ray photoelectron spectrum (XPS). It counts from the clean face's vacuum level, with the substrate's own lines held where they are on the clean face, as spectra are aligned in practice. A measured spectrum counts from the sample's Fermi level, and so lies several eV lower, so it's the distances between the lines here, the substrate's included, that compare with one. A shift is this line less the other, so that a positive one is a higher binding energy. Its initial-state part is the change in the depth of the shell's Kohn–Sham level without a hole, and its final-state part is the rest, which is negative where the hole is better screened. Satellites, multiplets and vibrations are left out.", "method": "Plane-wave PAW DFT in VASP 6.6.1, in r²SCAN, HSE06 and PBEsol, all on that one structure, with a cutoff of 450 eV, real-space projectors, Gaussian smearing of 0.05 eV, the Γ point, and the Coulomb kernel cut off across the vacuum. The PAW files are O, Si_GW, H and C. Each energy is the difference of two self-consistent total energies, with and without the hole (ΔSCF). The hole is spherical and has no spin, and the rest of the core is frozen. The runs have no spin. The electron leaves the slab. Our own classical correction turns the thin slab, with a hole in every cell, into a thick solid with one hole. It treats the hole as a charge in a layered dielectric (after Komsa and Pasquarello, Phys. Rev. Lett. 110, 095505, 2013), whose permittivity is the slab's own answer to a field in r²SCAN. With a hole the bands' fillings are held, with few or no empty bands, so VASP's warnings of too few bands and of their order are expected. The energy is minimised until a step gains under 3 meV, or for at most 16 steps (twice, if those still gain over 30), in PBEsol from the ground state's orbitals, and then in each other functional from the last one's. That aims at the state which grows out of the ground state, though where the hole pulls an empty level down, electrons can drift into it. Charges are Bader's, from critic2, and count the hole's own. They're only a rough guide to a shift, since a hole makes its atom's basin swell, and the border between two atoms of one element moves easily. So a species' gain of Bader electrons overstates what the hole draws from the slab, most of all where its atom is bonded to the surface. A bond here is a distance within about 0.4 Å of the sum of two covalent radii.", "scale": "The calculation gives only differences, so each functional is made to match one measured line of each element, which no shift depends on: C 1s at 290.84 eV in CH4 gas (as given by Wang and Chong, 2025); Si 2p3/2 at 107.1 eV in SiH4 gas (our estimate from the 107.3 eV that Ozaki et al., 2016 give for Si 2p, which we take for the doublet's centre); O 1s at 539.9 eV in H2O gas (as given by Ozaki et al., 2016).", "known_errors": "Our lab check was on OH, water and small molecules on oxides, half of them on TiO₂. r²SCAN missed 14 measured shifts between two lines of one element in one sample by 0.30 eV on average, or 11% of their mean size (HSE06 by 0.31 eV and PBEsol by 0.29 eV), and by 1.1 at most, and had the right sign in 14 of the 14 of 0.2 eV or more. It missed 4 distances between lines of unlike elements by 0.34 eV on average, or 0.16% (HSE06 by 0.26 eV and PBEsol by 0.53 eV), and by 0.5 at most. That met our own marks. It had no case like this one, with such a species on this sort of substrate, so these values' errors may be larger. On the molecules by which we chose the PAW files, r²SCAN's shifts differed on average from those of all-electron PySCF, whose whole core relaxes, by 0.05 eV for C (1%; 10 molecules; 0.03 eV in the final-state part alone), 0.18 eV for Si (7%; 6 molecules; 0.11 eV in the final-state part alone) and 0.03 eV for O (2%; 8 molecules; 0.05 eV in the final-state part alone). In tests on a few insulators and semiconductors, a line moved by 0.03 eV on average and 0.16 at most with the holes twice as far apart, at the same coverage (21 holes, in PBEsol); by 0.03 eV on average and 0.10 at most with a thicker slab (9 holes, in PBEsol); by 0.01 eV on average and 0.08 at most with a finer k-mesh (15 holes, in PBEsol); by 0.03 eV on average and 0.13 at most with a cutoff of 600 eV and exact projectors (9 holes, in r²SCAN). Between our thin slabs of one compound, the distance of the substrate's own lines from each other varies by up to about 0.4 eV (0.7 in SrTiO₃). No shift of a surface species from a free molecule was checked against measurements, and such a one also has the error of the face's vacuum level. The lines are for this coverage, and include the field of the species in the other cells. In three PBEsol tests outside metals, a quarter of the coverage moved a line by 0.14 to 0.37 eV, or 14 to 27% of the species' change to the vacuum level. A line also depends on its structure: bonds 0.02 Å shorter moved one molecule's Hf 4f by 0.22 eV.", "substrate": {"about": "Its own lines are of a hole on one atom near the clean slab's middle, which is only 5 Å under its outermost atoms, moved by their initial-state shifts to the mean of that element's atoms there.", "binding_energy_eV": {"Si 2p3/2": {"r²SCAN": 108.09, "HSE06": 108.1, "PBEsol": 107.83}, "O 1s": {"r²SCAN": 537.34, "HSE06": 537.28, "PBEsol": 537.31}}, "standard_deviation_of_those_atoms'_levels_in_r²SCAN_eV": {"Si": 0.22, "O": 0.18}, "electronic_permittivity_in_the_slab's_middle_in_r²SCAN": 2.3, "change_of_the_vacuum_level_from_the_clean_face's_in_r²SCAN_eV": -0.03}, "lines": [{"line": "C 1s", "atom": "C1", "which_is": "C in C2H4, bonded to 2 H and C, and to Si of the surface", "atoms_like_it_with_itself": 1, "bond_lengths_ang": {"H": [1.1, 1.1], "C": [1.54], "surface Si": [1.85]}, "height_over_the_clean_face's_outermost_heavy_atom_ang": -0.3, "binding_energy_eV": {"r²SCAN": 289.35, "HSE06": 289.4, "PBEsol": 289.41}, "shifts": [{"from": "free C2H4's C bonded to 2 H and C", "eV": {"r²SCAN": -1.49, "HSE06": -1.45, "PBEsol": -1.52}, "initial-state_part_in_r²SCAN_eV": -0.33, "final-state_part_in_r²SCAN_eV": -1.16}], "in_r²SCAN": {"bader_charge_without_and_with_the_hole_e": [-0.75, -1.38], "species'_gain_of_bader_electrons_with_the_hole": 0.35, "correction_for_the_hole's_images_already_included_eV": 2.29}}, {"line": "C 1s", "atom": "C2", "which_is": "C in C2H4, bonded to 2 H and C, and to C of the surface", "atoms_like_it_with_itself": 1, "bond_lengths_ang": {"H": [1.09, 1.09], "C": [1.54], "surface C": [1.52]}, "height_over_the_clean_face's_outermost_heavy_atom_ang": -0.4, "binding_energy_eV": {"r²SCAN": 289.83, "HSE06": 289.85, "PBEsol": 289.83}, "shifts": [{"from": "free C2H4's C bonded to 2 H and C", "eV": {"r²SCAN": -1.0, "HSE06": -1.0, "PBEsol": -1.1}, "initial-state_part_in_r²SCAN_eV": -0.01, "final-state_part_in_r²SCAN_eV": -0.99}], "in_r²SCAN": {"bader_charge_without_and_with_the_hole_e": [0.09, -1.05], "species'_gain_of_bader_electrons_with_the_hole": 0.65, "correction_for_the_hole's_images_already_included_eV": 2.29}}, {"line": "Si 2p3/2", "atom": "Si3", "which_is": "surface Si bonded to 3 O, and to C of the species", "atoms_like_it_with_itself": 1, "bond_lengths_ang": {"O": [1.62, 1.63, 1.66], "species C": [1.85]}, "height_over_the_clean_face's_outermost_heavy_atom_ang": -1.9, "binding_energy_eV": {"r²SCAN": 107.36, "HSE06": 107.39, "PBEsol": 107.16}, "shifts": [{"from": "the substrate's own line", "eV": {"r²SCAN": -0.73, "HSE06": -0.71, "PBEsol": -0.67}, "initial-state_part_in_r²SCAN_eV": -0.58, "final-state_part_in_r²SCAN_eV": -0.15}], "in_r²SCAN": {"bader_charge_without_and_with_the_hole_e": [3.12, 2.96], "correction_for_the_hole's_images_already_included_eV": 2.18}}, {"line": "C 1s", "atom": "C4", "which_is": "surface C bonded to 3 H, and to C of the species", "atoms_like_it_with_itself": 1, "bond_lengths_ang": {"H": [1.09, 1.09, 1.09], "species C": [1.52]}, "height_over_the_clean_face's_outermost_heavy_atom_ang": -0.8, "binding_energy_eV": {"r²SCAN": 289.53, "HSE06": 289.53, "PBEsol": 289.49}, "in_r²SCAN": {"bader_charge_without_and_with_the_hole_e": [0.01, -1.09], "correction_for_the_hole's_images_already_included_eV": 2.26}}], "agreement_of_the_functionals": {"shifts_whose_sign_they_agree_on": 3, "shifts_whose_sign_they_disagree_on": 0, "their_mean_span": "0.08 eV, or 7% of the shifts' mean size"}, "clean_face's_top_atoms'_binding_energies_in_r²SCAN_eV": ["C bonded to 3 H and Si, 0.7 Å deep: 289.31", "Si bonded to 3 O and C, 1.6 Å deep: 107.43", "Si bonded to 2 O and 2 C, 1.8 Å deep: 106.66", "Si bonded to 4 O, 2.1 Å deep: 108.08"], "structure": {"about": "In Å, with z along the outward normal. The atoms with lines are numbered, and the rest of the species and the slab's nearest atoms follow.", "cell_ang": [[12.048, 0.0, 0.0], [-0.184, 12.041, 0.0], [0.0, 0.0, 22.0]], "atoms": ["C1 0.00 0.00 0.00", "C2 1.52 -0.24 -0.07", "Si3 -0.92 -0.09 -1.60", "C4 2.29 1.01 -0.50", "H 1.74 -1.06 -0.75", "H 1.88 -0.56 0.91", "H -0.21 0.96 0.49", "H -0.47 -0.77 0.63", "H 2.20 1.79 0.26", "H 1.90 1.41 -1.44", "H 3.35 0.79 -0.64", "O -0.48 1.03 -2.69", "O -2.49 0.23 -1.29", "O -0.62 -1.58 -2.25", "O 3.29 -3.21 -1.25", "H -1.49 3.22 -0.33", "H -2.72 -2.42 -1.41", "H 0.73 3.66 -0.25", "O 3.81 -1.12 -2.87", "O 1.35 -0.91 -3.76", "Si 0.43 -2.16 -3.37", "Si -0.77 1.58 -4.17", "H -2.30 2.70 -1.82", "Si -3.89 1.08 -1.23", "O 1.36 -3.41 -2.92", "Si 4.40 -2.48 -2.18", "Si 2.18 -4.23 -1.79", "O -3.30 0.10 -4.05", "O 2.82 1.21 -3.92", "Si 2.86 -0.42 -3.98", "C -1.75 3.50 -1.35"]}, "run_times": ["the ground state of a slab in VASP, in PBEsol and then r²SCAN and then HSE06, with its answer to a field (119 atoms): 825 s on 16 vCPUs (AMD EPYC).", "a core hole of a slab in VASP, in PBEsol and then r²SCAN and then HSE06, 4 runs (119 atoms): 500 to 582 s each on 16 vCPUs (AMD EPYC, Intel Xeon)."]}